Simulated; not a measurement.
{"material": "amorphous Si₇₇Zr₂₃ oxide", "family": "silicate glasses and oxynitrides", "design": {"base": "Si", "second": "Zr", "second_percent": 23, "third": null, "third_percent": 0, "fourth": null, "fourth_percent": 0, "nitrogen": 0}, "nominal_atomic_percent": {"O": 66.67, "Si": 25.67, "Zr": 7.67}, "method": "One cell of this glass, which learned potentials quenched from the melt and DFT then relaxed. One cell's values scatter about the glass's. Springs kept the hot anions from pairing. So fast a quench leaves more disorder than a real glass has, and the composition may really crystallise or unmix. VASP then calculated the cells in r²SCAN+rVV10 at one k-point, without spin. A cell counts as relaxed if no force is over 0.15 eV/Å. A learned potential proposes how the ions follow a strain or a field, and directions in which it slides are pinned. That can leave one cell's modulus a fifth too high. The moduli are Voigt's averages, an upper bound. Neighbours are counted within 1.32 times the cation's usual distance to its three nearest anions, and their means are over the cations. The mean bond length averages each kind of bond's median. The formation energy is from the elements' crystals and molecules, whose runs had their own cutoff and k-meshes, with no correction. The electrons' responses are plain r²SCAN's. The spectrum is of independent electrons on a finer mesh, with the empty bands raised by HSE06's shift. Tauc's line is fitted where α is 30,000 to 200,000 per cm, and no gap is given where it ends well below the cells' lowest transitions. The index is at 633 nm, from ε∞ in a finite field, with that spectrum's dispersion.", "check_against_measurements": {"summary": "Against measurements on dense films and bulk glasses of oxides and oxynitrides, this method's mean error, and its root-mean-square error in a change, were: density 1% low and 5% (45 cases); Young's modulus 18% low and 21% (29 cases); index 1% high and 3% (34 cases); dielectric constant κ 3% low and 37% (76 cases); Tauc gap 13% low and 23% (31 cases, and 1 with no value). Over amorphous materials of all sorts, they were 1% high and 2% for 50 bond lengths, and 1% high and 13% for 53 coordination numbers. No formation energy or thermal conductivity was compared.", "properties": {"density": {"bar": "met", "least_change_taken_as_resolved": "12%"}, "Young's modulus": {"bar": "missed, with an error in a change of 21% (23% among films), against a bar of 11% and 64% for predicting no change", "least_change_taken_as_resolved": "26%"}, "refractive index": {"bar": "missed, with an error in a change of 4.1% among films, against a bar of 3.5% and 19% for predicting no change", "least_change_taken_as_resolved": "7%"}, "dielectric constant κ": {"bar": "missed, with an error in a change of 37% (45% among films), against a bar of 15% and 90% for predicting no change", "least_change_taken_as_resolved": "57%"}, "Tauc gap": {"bar": "missed, with an error in a change of 23%, against a bar of 9% and 39% for predicting no change", "least_change_taken_as_resolved": "26%"}, "mean bond length": {"bar": "missed, with an error in a change of 2.7% among films, against a bar of 2% and 22% for predicting no change", "least_change_taken_as_resolved": "4%"}, "mean coordination number": {"bar": "missed, with an error in a change of 13% (15% among films), against a bar of 10% and 69% for predicting no change", "least_change_taken_as_resolved": "17%"}}}, "atoms_in_the_cell": {"O": 68, "Si": 26, "Zr": 8}, "density_g_per_cm3": 2.807, "youngs_modulus_gpa": 65.027, "mean_coordination": 4.324, "mean_bond_length_angstrom": 1.743, "formation_energy_ev_per_atom": -3.093, "static_dielectric_constant": 5.373, "refractive_index": 1.596, "tauc_gap_ev": 6.02, "bulk_modulus_gpa": 44.185, "shear_modulus_gpa": 25.913, "electronic_dielectric_constant": 2.504, "hse06_gap_between_levels_at_gamma_ev": 5.874, "failures": [], "structure_from_the_learned_potential": {"cubic_cell_side_angstrom": 11.51, "positions_angstrom": {"O": [[2.067, 3.805, 11.061], [8.485, 7.447, 8.398], [9.164, 5.278, 0.683], [6.031, 0.518, 3.929], [7.595, 11.29, 9.254], [10.858, 6.419, 8.174], [6.191, 3.038, 3.054], [5.037, 7.388, 0.622], [10.421, 0.638, 1.367], [9.18, 2.187, 8.526], [2.673, 3.611, 5.715], [7.536, 3.119, 10.396], [8.78, 0.568, 3.43], [10.751, 11.376, 8.858], [4.607, 4.915, 3.726], [4.248, 10.704, 10.85], [4.894, 1.181, 6.752], [8.947, 10.094, 6.522], [9.905, 7.404, 1.894], [2.109, 11.234, 2.385], [2.17, 9.889, 7.151], [6.358, 9.118, 10.317], [7.348, 1.051, 6.563], [5.466, 1.418, 10.033], [7.044, 5.232, 4.642], [2.807, 8.803, 0.507], [1.459, 2.276, 2.485], [6.395, 9.354, 2.048], [6.306, 6.483, 6.899], [2.99, 8.888, 9.396], [5.81, 3.228, 5.592], [4.85, 3.785, 10.261], [3.035, 1.366, 0.542], [9.291, 9.873, 1.931], [2.637, 2.032, 8.617], [7.884, 7.658, 5.248], [2.543, 6.108, 4.703], [4.117, 10.375, 5.395], [3.122, 6.637, 2.181], [7.321, 9.836, 4.443], [3.877, 1.666, 2.991], [1.604, 5.243, 8.962], [0.091, 5.587, 11.059], [5.901, 6.752, 9.746], [8.856, 5.602, 6.577], [9.849, 8.863, 4.224], [4.752, 7.499, 4.021], [2.115, 0.542, 5.776], [1.703, 9.749, 4.541], [6.003, 0.828, 1.472], [8.061, 11.284, 0.428], [10.488, 10.141, 11.08], [6.293, 3.064, 8.109], [1.746, 7.372, 7.52], [1.511, 10.738, 10.544], [0.774, 4.34, 3.979], [10.141, 3.337, 10.78], [2.668, 6.37, 11.131], [0.771, 5.202, 6.428], [0.292, 9.199, 2.445], [8.945, 4.847, 9.053], [6.134, 9.58, 7.21], [7.735, 7.388, 0.108], [10.567, 2.427, 3.424], [0.394, 9.049, 8.992], [7.516, 6.574, 2.477], [11.304, 4.078, 1.576], [11.347, 11.434, 3.723]], "Si": [[0.294, 3.303, 2.865], [6.213, 2.197, 6.77], [1.015, 10.424, 3.254], [2.601, 1.243, 2.062], [10.555, 4.563, 0.254], [3.737, 6.298, 3.644], [2.538, 10.483, 5.71], [10.266, 8.769, 2.654], [6.087, 2.913, 9.729], [1.716, 4.803, 5.194], [6.228, 7.644, 11.049], [7.507, 6.149, 5.895], [8.976, 3.334, 9.638], [9.299, 6.08, 8.091], [5.916, 4.123, 4.239], [1.829, 8.787, 8.265], [1.62, 5.266, 10.587], [8.642, 9.184, 5.265], [10.275, 0.907, 3.006], [0.858, 6.05, 7.785], [8.583, 6.649, 1.268], [3.397, 7.299, 0.719], [5.469, 1.59, 2.82], [9.628, 10.91, 0.67], [2.902, 9.838, 10.743], [0.044, 10.39, 9.847]], "Zr": [[3.338, 2.449, 10.438], [5.925, 10.945, 5.861], [6.581, 7.919, 8.29], [8.944, 0.246, 8.013], [6.225, 11.174, 10.778], [2.994, 1.979, 6.732], [6.522, 7.982, 3.398], [7.318, 11.068, 2.53]]}}, "structure_relaxed_by_dft": {"cubic_cell_side_angstrom": 11.466, "positions_angstrom": {"O": [[2.059, 3.775, 11.064], [8.424, 7.44, 8.355], [9.082, 5.222, 0.65], [6.032, 0.524, 3.892], [7.596, 11.274, 9.207], [10.817, 6.434, 8.166], [6.176, 3.042, 2.993], [4.997, 7.372, 0.635], [10.407, 0.637, 1.414], [9.141, 2.215, 8.442], [2.651, 3.589, 5.68], [7.504, 3.088, 10.347], [8.759, 0.512, 3.484], [10.748, 11.378, 8.782], [4.587, 4.924, 3.686], [4.239, 10.701, 10.813], [4.854, 1.185, 6.726], [8.919, 10.058, 6.477], [9.867, 7.342, 1.858], [2.116, 11.173, 2.399], [2.232, 9.834, 7.127], [6.319, 9.1, 10.279], [7.305, 1.063, 6.525], [5.43, 1.418, 9.95], [7.045, 5.192, 4.605], [2.78, 8.805, 0.529], [1.444, 2.263, 2.5], [6.391, 9.317, 2.008], [6.276, 6.434, 6.85], [3.004, 8.852, 9.386], [5.763, 3.216, 5.531], [4.808, 3.778, 10.228], [3.036, 1.349, 0.569], [9.268, 9.819, 1.896], [2.597, 1.988, 8.589], [7.861, 7.615, 5.211], [2.536, 6.103, 4.733], [4.127, 10.356, 5.324], [3.069, 6.638, 2.194], [7.297, 9.782, 4.407], [3.867, 1.667, 3.012], [1.568, 5.185, 8.952], [0.076, 5.553, 11.059], [5.859, 6.719, 9.72], [8.84, 5.575, 6.561], [9.823, 8.803, 4.184], [4.714, 7.508, 4.029], [2.078, 0.508, 5.723], [1.721, 9.633, 4.524], [5.978, 0.827, 1.433], [8.053, 11.286, 0.429], [10.465, 10.15, 11.01], [6.252, 3.095, 8.059], [1.776, 7.319, 7.523], [1.527, 10.741, 10.485], [0.764, 4.364, 3.953], [10.116, 3.292, 10.718], [2.635, 6.363, 11.095], [0.742, 5.172, 6.424], [0.311, 9.132, 2.404], [8.9, 4.856, 9.048], [6.102, 9.559, 7.182], [7.699, 7.375, 0.102], [10.547, 2.381, 3.517], [0.414, 9.035, 8.945], [7.468, 6.534, 2.462], [11.176, 4.005, 1.601], [11.321, 11.332, 3.754]], "Si": [[0.273, 3.277, 2.89], [6.166, 2.212, 6.73], [1.031, 10.335, 3.248], [2.591, 1.234, 2.088], [10.486, 4.514, 0.261], [3.705, 6.301, 3.648], [2.552, 10.414, 5.669], [10.239, 8.703, 2.614], [6.05, 2.92, 9.678], [1.695, 4.796, 5.188], [6.188, 7.628, 11.014], [7.494, 6.108, 5.861], [8.939, 3.327, 9.588], [9.26, 6.079, 8.075], [5.893, 4.117, 4.185], [1.857, 8.747, 8.243], [1.604, 5.231, 10.577], [8.621, 9.133, 5.226], [10.251, 0.868, 3.06], [0.851, 6.021, 7.78], [8.531, 6.6, 1.248], [3.356, 7.293, 0.731], [5.452, 1.591, 2.786], [9.615, 10.891, 0.667], [2.903, 9.829, 10.714], [0.068, 10.389, 9.782]], "Zr": [[3.314, 2.411, 10.406], [5.929, 10.918, 5.825], [6.507, 7.875, 8.242], [8.931, 0.273, 7.936], [6.221, 11.154, 10.727], [2.943, 1.946, 6.698], [6.487, 7.952, 3.382], [7.306, 11.023, 2.502]]}}, "run_times": ["melt and quench on the learned potential PET-MAD-S 1.6 (with VASP's single points, to correct its pressure), 6 runs (99 to 102 atoms): 2,822 to 5,950 s each on 4 vCPUs (AMD EPYC, Intel Xeon).", "r²SCAN+rVV10 relaxation in VASP, 6 runs (99 to 102 atoms): 249 to 680 s each on 16 vCPUs (AMD EPYC, Intel Xeon).", "r²SCAN response to a field in VASP, 4 runs (99 to 102 atoms): 1,179 to 1,832 s each on 16 vCPUs (AMD EPYC, Intel Xeon).", "r²SCAN+rVV10 force constants in VASP, 4 runs (99 to 102 atoms): 522 to 751 s each on 16 vCPUs (AMD EPYC).", "r²SCAN+rVV10 elastic constants in VASP, 6 runs (99 to 102 atoms): 928 to 1,201 s each on 16 vCPUs (AMD EPYC).", "HSE06 levels in VASP, 4 runs (99 to 102 atoms): 134 to 236 s each on 16 vCPUs (AMD EPYC, Intel Xeon).", "r²SCAN optical spectrum in VASP, 4 runs (99 to 102 atoms): 450 to 854 s each on 16 vCPUs (AMD EPYC, Intel Xeon).", "r²SCAN response to a field in VASP (again, by damped steps, as the Born charges had missed their sum rule), 2 runs (102 atoms): 1,486 to 1,832 s each on 16 vCPUs (AMD EPYC, Intel Xeon)."]}